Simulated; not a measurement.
{"formula": "HfZrFe", "space_group": "C2/m", "property": "orbital make-up of the electronic states", "method": {"name": "r²SCAN, with Löwdin's projections of the states", "program": "our DFT code", "known_error": "In our tests on 61 crystals, our DFT code and VASP agreed within 0.05 eV on a centre and 1 point on a share nine times in ten, but another choice of orbitals often changes a share by 10 to 60% of itself, and typically moves a centre by 0.1 eV, or by 0.3 for an early metal's d and 0.7 for a metal's p."}, "notes": ["Our DFT code projects the states on free atoms' orbitals, made orthogonal by Löwdin's method, and our own script averages over energy, so counts and shares are approximate.", "A shell's centre is the mean energy of the middle 80% of its filled states, over all its element's atoms, and its marks are the means around their 10% and 90% points. Its count includes its share of the bonds, so a formally empty shell has one too.", "Energies are from the Fermi level, and states are counted down to −12 eV, or −17 for Hf 5d and Zr 4d. A shell may have gaps between its marks, so its centre is a mean and needn't be a level. Weight in a distant band can pull a mark far out, and the centre too.", "Densities of states are of both spins, and are converged to about 5%, except beside narrow peaks and in dips. Those at the Fermi level are averaged over about 0.1 eV, so beside a steep edge they take in its tail.", "The rest of the states lies in shells that aren't named, such as most elements' outer s, or in no orbital, as between the atoms. Most metals' empty p shells aren't projected on, so their neighbours' counts and shares take in part of that weight.", "These states are calculated without spin–orbit coupling, which would split Hf 5d.", "The remaining notes are on the crystal's structure and ground state.", "r²SCAN puts the magnetic metals Cr, Fe and Co too low in energy beside many of their compounds, so one that has been made can seem unstable, most of all where that element is among its competing phases.", "r²SCAN can give a metal moments that are too large, or that the real one lacks, and can choose the wrong order."], "values": {"filled_shells": {"Hf 5d": {"electrons_per_atom": 3.1, "centre_eV": -1.78, "lower_mark_eV": -3.5, "upper_mark_eV": -0.4}, "Zr 4d": {"electrons_per_atom": 3.1, "centre_eV": -1.81, "lower_mark_eV": -3.5, "upper_mark_eV": -0.4}, "Fe 3d": {"electrons_per_atom": 6.9, "centre_eV": -1.89, "lower_mark_eV": -3.2, "upper_mark_eV": -0.6}}, "states_at_the_fermi_level_per_eV_per_atom": 0.73, "mean_states_per_eV_per_atom_in_ranges_from_the_fermi_level": {"−1.5 to 0 eV": 1.24, "−0.3 to 0 eV": 0.88, "0 to 0.3 eV": 0.79, "0 to 1.5 eV": 0.98}, "shares_at_the_fermi_level_percent": {"Zr 4d": 35, "Hf 5d": 27, "Fe 3d": 24, "the rest": 14}, "states_at_the_fermi_level_per_eV_per_atom_of_its_element": {"Hf 5d": 0.59, "Zr 4d": 0.77, "Fe 3d": 0.54}}, "structure": {"cell": {"a": 11.073, "b": 3.337, "c": 7.346, "beta": 123.96}, "sites": [["Hf", "4i", 0.1622, 0, 0.0695], ["Zr", "4i", 0.4121, 0, 0.6269], ["Fe", "4i", 0.1345, 0, 0.6807]], "relaxed_in": "r²SCAN", "starting_structure": "a calculated one from the Alexandria database"}, "ground_state": {"method": "r²SCAN", "program": "our DFT code", "energy_above_hull_meV_per_atom": 148, "magnetic_order": "antiferromagnetic"}, "notes_on_the_results": {"notes": ["Within 1.5 eV of the Fermi level the density of states, per eV and atom and averaged over about 0.1 eV, is highest (1.56) at −1.30 eV. Within 1.5 eV of the Fermi level it is lowest (0.71) at +0.45 eV."]}, "run_times": {"this_property": ["Our DFT code, r²SCAN single point with density of states (12 atoms, 220 k-points, 1,260-point k-mesh for the density of states, spin-polarised): 81 s on 16 vCPUs (AMD EPYC)."]}}